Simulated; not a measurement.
{"series": "Loss of NMe2 from M(NH2)2(NMe2)2 as a radical, in the gas", "what_changes": "the central atom, M", "about": "These values are gathered from the members' own records, and the series may have further members that aren't given here. A pair of members is compared in the methods that have both. The methods disagree on it if two put it in opposite orders, each by more than any stated margin, and it's otherwise too close to tell if one is within that margin. Signs are counted likewise. A percentage is null where the mean size is within the margin. Agreement between methods doesn't show that they're right.", "quantities": [{"quantity": "the reaction's enthalpy at 298 K, in kJ/mol", "methods_and_checks": [{"for": ["Ti(NH2)2(NMe2)2", "Zr(NH2)2(NMe2)2", "Hf(NH2)2(NMe2)2"], "about": "Single points, in Gaussian bases, on PBE0-D3(BJ) structures, with shared vibrational and spin–orbit terms. CCSD(T) is in a triple-zeta basis, with MP2's correction to quadruple zeta. A member may never have been made. The check that follows covers only the members that are marked as within it. On 30 measured transition metals' bond enthalpies (nearly all to F, Cl or methyl, and none of them to Zr or Hf), ωB97M-V is off by a mean of 18 kJ/mol (4.8%), and passes the marks that were set beforehand."}, {"for": ["Si(NH2)2(NMe2)2", "Ge(NH2)2(NMe2)2", "Sn(NH2)2(NMe2)2"], "about": "Single points, in Gaussian bases, on PBE0-D3(BJ) structures, with shared vibrational and spin–orbit terms. CCSD(T) is in a triple-zeta basis, with MP2's correction to quadruple zeta. A member may never have been made. The check that follows covers only the members that are marked as within it. On 36 measured main-group bond enthalpies (nearly all to H, halogens or alkyls, and none of them to Ga or In), ωB97M-V is off by a mean of 10 kJ/mol (3.1%), and passes the marks that were set beforehand."}], "members": [{"member": "Ti(NH2)2(NMe2)2", "note": "ωB97M-V's reaction energy is 34 kJ/mol below CCSD(T)'s 348 (both electronic), so the main value is unsure.", "ωB97M-V": 302.5, "PBE0-D3(BJ)": 303.0, "r²SCAN-D4": 313.3, "ωB97M(2)": 327.6, "CCSD(T)": 336.4}, {"member": "Zr(NH2)2(NMe2)2", "ωB97M-V": 362.6, "PBE0-D3(BJ)": 345.8, "r²SCAN-D4": 335.8, "ωB97M(2)": 366.7, "CCSD(T)": 367.6}, {"member": "Hf(NH2)2(NMe2)2", "ωB97M-V": 388.7, "PBE0-D3(BJ)": 368.6, "r²SCAN-D4": 359.6, "ωB97M(2)": 394.1, "CCSD(T)": 393.2}, {"member": "Si(NH2)2(NMe2)2", "ωB97M-V": 420.2, "PBE0-D3(BJ)": 390.1, "r²SCAN-D4": 374.9, "ωB97M(2)": 421.6, "CCSD(T)": 418.9}, {"member": "Ge(NH2)2(NMe2)2", "ωB97M-V": 306.4, "PBE0-D3(BJ)": 288.1, "r²SCAN-D4": 266.8, "ωB97M(2)": 318.0, "CCSD(T)": 320.1}, {"member": "Sn(NH2)2(NMe2)2", "ωB97M-V": 242.1, "PBE0-D3(BJ)": 219.8, "r²SCAN-D4": 194.7, "ωB97M(2)": 251.2, "CCSD(T)": 251.1}], "agreement": {"margin": 4.0, "all methods": {"on_each_member's_sign": {"agree": 6, "disagree": 0}, "on_each_pair's_order": {"agree": 14, "disagree": 0, "too_close_to_tell": 1}}, "PBE0-D3(BJ) against ωB97M-V": {"on_each_member's_sign": {"agree": 6, "disagree": 0}, "on_each_pair's_order": {"agree": 14, "disagree": 0, "too_close_to_tell": 1}, "mean_difference": -17.8, "mean_absolute_difference_as_percent_of_the_mean_size": 5.3, "mean_absolute_difference_in_changes_between_members_as_percent_of_their_mean_size": 14.2}, "r²SCAN-D4 against ωB97M-V": {"on_each_member's_sign": {"agree": 6, "disagree": 0}, "on_each_pair's_order": {"agree": 14, "disagree": 0, "too_close_to_tell": 1}, "mean_difference": -29.6, "mean_absolute_difference_as_percent_of_the_mean_size": 9.8, "mean_absolute_difference_in_changes_between_members_as_percent_of_their_mean_size": 29.6}, "ωB97M(2) against ωB97M-V": {"on_each_member's_sign": {"agree": 6, "disagree": 0}, "on_each_pair's_order": {"agree": 14, "disagree": 0, "too_close_to_tell": 1}, "mean_difference": 9.45, "mean_absolute_difference_as_percent_of_the_mean_size": 2.8, "mean_absolute_difference_in_changes_between_members_as_percent_of_their_mean_size": 12.0}, "CCSD(T) against ωB97M-V": {"on_each_member's_sign": {"agree": 6, "disagree": 0}, "on_each_pair's_order": {"agree": 14, "disagree": 0, "too_close_to_tell": 1}, "mean_difference": 10.8, "mean_absolute_difference_as_percent_of_the_mean_size": 3.3, "mean_absolute_difference_in_changes_between_members_as_percent_of_their_mean_size": 17.2}}}, {"quantity": "the length of the bond that breaks, in Å", "methods_and_checks": ["Relaxed in PBE0-D3(BJ), in the DFT code. On 33 measured gas-phase bond lengths, PBE0-D3(BJ) is off by a mean of 0.009 Å (0.5%), and passes the marks that were set beforehand."], "members": [{"member": "Ti(NH2)2(NMe2)2", "PBE0-D3(BJ)": 1.891}, {"member": "Zr(NH2)2(NMe2)2", "PBE0-D3(BJ)": 2.043}, {"member": "Hf(NH2)2(NMe2)2", "PBE0-D3(BJ)": 2.031}, {"member": "Si(NH2)2(NMe2)2", "PBE0-D3(BJ)": 1.721}, {"member": "Ge(NH2)2(NMe2)2", "PBE0-D3(BJ)": 1.826}, {"member": "Sn(NH2)2(NMe2)2", "PBE0-D3(BJ)": 2.018}]}]}